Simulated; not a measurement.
{"formula": "YBi3S6", "space_group": "P2_1/m", "property": "dielectric response", "method": {"name": "r²SCAN perturbation theory for the field, and r²SCAN+rVV10 finite displacements for the vibrations, at 0 K", "program": "dft", "known_error": "In our tests of r²SCAN on salts of Pb or Bi, without spin–orbit coupling, the static permittivity was typically 17% from the measured one and up to 68% (12 crystals), and no electronic permittivity under 10 was compared with a measurement."}, "notes": ["The indices and the reflectance, at normal incidence, hold well below the gap and above the vibrations, and the polarisability is by Clausius and Mossotti's relation. A single permittivity is a mean over directions, and the single index and the reflectance follow from the mean electronic permittivity. The principal indices are listed lowest first, and the birefringence is their spread.", "Tensors have x along a and y in the plane of a and b, and a Born tensor is that of the atom at its site's listed position, with a row for each direction of the field. An element's sites are numbered in the structure's order.", "The listed frequencies are harmonic, at Γ and transverse, with each degenerate set given once. Stability away from Γ wasn't calculated.", "The remaining notes are on the crystal's structure and ground state.", "Without spin–orbit coupling, the gap in r²SCAN+rVV10 of a compound of Pb, Bi or Po can be far wider than the real one, as it is in PbTe and Bi₂Te₃.", "With spin–orbit coupling a gap in r²SCAN+rVV10 is usually too narrow, so it needn't be nearer the real one than the gap without."], "caution": "Some of these results are doubtful; see the notes after them.", "values": {"static_permittivity": 33.9, "electronic_permittivity": 9.65, "ionic_permittivity": 24.2, "refractive_index": 3.11, "principal_refractive_indices": [3.002, 3.155, 3.16], "birefringence": 0.158, "reflectance_below_the_gap": 0.263, "electronic_polarisability_Å3_per_formula_unit": 44.4, "static_permittivity_tensor": [[31.1, 0, 9.6], [0, 41.3, 0], [9.6, 0, 29.3]], "electronic_permittivity_tensor": [[9.82, 0, 0.36], [0, 9.96, 0], [0.36, 0, 9.17]], "born_charges_e": [{"site": "Y", "mean": 4.2, "tensor": [[4.47, 0, -0.52], [0, 4.34, 0], [-0.26, 0, 3.8]]}, {"site": "Bi1", "mean": 4.6, "tensor": [[5.47, 0, 1.57], [0, 5.29, 0], [2.13, 0, 3.04]]}, {"site": "Bi2", "mean": 4.32, "tensor": [[3.13, 0, 0.19], [0, 5.12, 0], [0.04, 0, 4.72]]}, {"site": "Bi3", "mean": 4.84, "tensor": [[4.57, 0, 0.83], [0, 5.24, 0], [0.59, 0, 4.72]]}, {"site": "S1", "mean": -2.94, "tensor": [[-3.64, 0, 0.14], [0, -3.0, 0], [-0.74, 0, -2.2]]}, {"site": "S2", "mean": -2.55, "tensor": [[-2.94, 0, -0.38], [0, -3.32, 0], [-0.4, 0, -1.4]]}, {"site": "S3", "mean": -3.15, "tensor": [[-2.57, 0, -0.6], [0, -3.52, 0], [-0.52, 0, -3.36]]}, {"site": "S4", "mean": -3.08, "tensor": [[-3.67, 0, -0.31], [0, -3.01, 0], [0.01, 0, -2.56]]}, {"site": "S5", "mean": -2.95, "tensor": [[-2.29, 0, -0.04], [0, -3.12, 0], [0.08, 0, -3.44]]}, {"site": "S6", "mean": -3.3, "tensor": [[-2.53, 0, -0.88], [0, -4.03, 0], [-0.93, 0, -3.33]]}], "infrared_active_frequencies_cm-1": [26, 41, 43, 59, 66, 75, 99, 110, 121, 125, 135, 157, 178, 180, 181, 194, 202, 214, 220, 225, 232, 248, 259, 279, 288, 297, 318], "permittivity_that_each_adds": [1.26, 0.12, 1.12, 1.33, 0.94, 2.96, 0.07, 3.21, 1.58, 0.76, 0.03, 5.77, 1.48, 0.55, 0.02, 0.59, 1.3, 0.06, 0.1, 0.28, 0.25, 0.13, 0.16, 0.04, 0.09, 0.02, 0.01], "other_optical_frequencies_cm-1": [32, 45, 46, 46, 51, 58, 74, 83, 97, 107, 128, 139, 153, 162, 164, 168, 188, 189, 208, 216, 225, 232, 233, 246, 247, 250, 277, 287, 310, 312], "highest_polar_longitudinal_frequency_cm-1": 320}, "structure": {"cell": {"a": 11.54, "b": 3.937, "c": 11.412, "beta": 104.89}, "sites": [["Y", "2e", 0.1848, 0.25, 0.0367], ["Bi", "2e", 0.334, 0.25, 0.4236], ["Bi", "2e", 0.589, 0.25, 0.1548], ["Bi", "2e", 0.9865, 0.25, 0.6936], ["S", "2e", 0.1174, 0.25, 0.4669], ["S", "2e", 0.254, 0.25, 0.8075], ["S", "2e", 0.5951, 0.25, 0.4167], ["S", "2e", 0.6198, 0.25, 0.9331], ["S", "2e", 0.7897, 0.25, 0.7707], ["S", "2e", 0.9598, 0.25, 0.1046]], "relaxed_in": "r²SCAN+rVV10", "starting_structure": "a calculated one from the Alexandria database"}, "ground_state": {"method": "r²SCAN+rVV10", "program": "dft", "energy_above_hull_meV_per_atom": 19, "magnetic_order": "none"}, "notes_on_the_results": {"notes": ["Of the 24.2 that the ions add to the mean permittivity, 5.77 comes from the vibration at 157 cm⁻¹ (kinetic energy 64% S and 31% Y), 3.21 from that at 110 cm⁻¹ (42% S, 37% Bi and 21% Y) and 2.96 from that at 75 cm⁻¹ (52% Y, 24% Bi and 23% S). The lowest vibration that adds 0.1 or more is at 26 cm⁻¹ (87% Bi and 12% S), and adds 1.26. The polar vibrations' mean frequency, weighted by what each adds and taken over inverse squares, is 74 cm⁻¹.", "The lowest optical vibration's kinetic energy is 87% Bi and 12% S, and the highest one's 94% S.", "With so narrow a gap the electronic permittivity can be far off.", "The structure's symmetry forbids piezoelectricity."]}, "run_times": {"this_property": ["r²SCAN+rVV10 finite-difference Γ-point phonons with their ground state (20 atoms, 36 k-points): 12 s on one H100 GPU.", "r²SCAN DFPT permittivity and Born charges with their ground state (20 atoms, 36 k-points, further k-points of its own for the field's response): 2.2 min on 4 vCPUs (Intel Xeon 6975P-C).", "Together these used 8.9 vCPU-minutes and 12 s of an H100."]}}